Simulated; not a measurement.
{"formula": "Ca3Ta3VN8", "space_group": "R-3m", "property": "electric field gradients and quadrupole couplings", "method": {"name": "r²SCAN", "program": "dft", "known_error": "In our tests on 74 crystals, none a known magnet or with a U, 83 quadrupole couplings lay typically 10% from the measured ones, but small ones can be far off, and in four salts with nearly degenerate d orbitals Fe's Mössbauer splittings were mostly 1.6 to 3 times too large."}, "notes": ["The gradients are for atoms at rest. Vzz is the tensor's principal value of largest size. A coupling is the size of eQVzz/h, for the isotope's tabulated quadrupole moment Q (Stone, IAEA, INDC(NDS)-0833, 2021). A site's number counts its element's sites in the structure's order.", "Spin–orbit coupling is left out, which can move the gradients at and beside Ta. In our tests it moved some heavy elements' by next to nothing, and Bi's in Bi₂Se₃ by over half.", "The remaining notes are on the crystal's structure and ground state.", "r²SCAN can give a metal moments that are too large, or that the real one lacks, and can choose the wrong order."], "caution": "Some of these results are doubtful; see the notes after them.", "structure": {"cell": {"a": 6.206, "c": 16.7}, "sites": [["Ca", "9d", 0.5, 0, 0.5], ["Ta", "9e", 0.5, 0, 0], ["V", "3a", 0, 0, 0], ["N", "6c", 0, 0, 0.2622], ["N", "18h", 0.166, 0.834, 0.0656]], "relaxed_in": "r²SCAN", "starting_structure": "a calculated one from the Alexandria database"}, "values": {"sites": {"Ca": {"Vzz_1e21_V_per_m2": -3.53, "asymmetry": 0.21, "isotope": "43Ca", "quadrupole_coupling_size_MHz": 3.49, "highest_NQR_line_MHz": 0.744}, "Ta": {"Vzz_1e21_V_per_m2": 11.9, "asymmetry": 0.41, "isotope": "181Ta", "quadrupole_coupling_size_MHz": 914, "highest_NQR_line_MHz": 192}, "V": {"Vzz_1e21_V_per_m2": -5.75, "asymmetry": 0.46, "Vzz_axis": "at 65° to its shortest bond (to N)", "isotope": "51V", "quadrupole_coupling_size_MHz": 7.23, "highest_NQR_line_MHz": 1.52}, "N1": {"Vzz_1e21_V_per_m2": -0.28, "asymmetry": 0.89, "isotope": "14N", "quadrupole_coupling_size_MHz": 0.139, "highest_NQR_line_MHz": 0.135}, "N2": {"Vzz_1e21_V_per_m2": 0.93, "asymmetry": 0.34, "isotope": "14N", "quadrupole_coupling_size_MHz": 0.461, "highest_NQR_line_MHz": 0.385}}}, "ground_state": {"method": "r²SCAN", "program": "dft", "energy_above_hull_meV_per_atom": 81, "magnetic_order": "ferromagnetic", "kind_of_order_is_decided_in_this_method": false}, "notes_on_the_results": {"notes": ["At V, a coarser mesh of k-points changes the gradient by 5%.", "By Löwdin's projections, V's d orbitals hold 3.45 electrons, and dxy + dx²−y² − (dxz + dyz)/2 − dz² is −0.40, with z along the axis of Vzz. These counts move charge from anions to cations, so they compare only between sites with like neighbours, and to about 0.03 electron. A positive imbalance makes Vzz more positive, but uneven p orbitals, which aren't counted, often outweigh it.", "At Ca, Ta, N1 and N2, a coarser mesh of k-points may change the gradient by up to a quarter, or by 0.04 × 10²¹ V/m² where it is small.", "The gradients are those of the magnetic state, whose order, uneven filling of the orbitals or slight distortion can give a site a gradient or an asymmetry that the structure's symmetry forbids. Where it makes a site's atoms differ, the largest is given. Vzz runs from +10.9 to +11.9 at Ta and from +0.50 to +0.93 at N2. An NQR line leaves out the hyperfine field of that order, which would split it.", "Where the asymmetry is near 1, Vzz's sign and axis say little.", "The remaining notes are on the crystal's structure and ground state.", "The magnetic order is undecided, since the lowest states are too close to rank with confidence.", "A distortion to a lower symmetry shifts atoms by up to 0.02 Å, which is averaged out in the structure that is given.", "Without a U, r²SCAN may turn an insulating nitride with moments into a metal: in our tests HSE06 opened a gap of over 0.3 eV in 12 of 40 such metals."]}, "run_times": {"this_property": ["r²SCAN single point with electric field gradients, 2 runs (15 atoms, spin-polarised): 73 s (8×8×8 k-mesh) and 2.1 min (980 k-points) on 16 vCPUs.", "r²SCAN single point (15 atoms, 8×8×8 k-mesh, spin-polarised): 80 s on 16 vCPUs (AMD EPYC).", "Together these used 75 vCPU-minutes."]}}